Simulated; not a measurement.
{"formula": "Gd2Sn2O7", "space_group": "Fd-3m", "property": "a calculation that gave no result", "of": {"calculation": "a search for hops in a learned potential", "settings": {"ion": "O", "by": "interstitial"}}, "method": {"name": "a search for hops in a learned potential, for the crystal as relaxed in r²SCAN", "program": "UPET 0.3.1, and the DFT code"}, "notes": ["The remaining notes are on the crystal's structure and ground state.", "The gap in r²SCAN is typically 20 to 30% too narrow, by our tests.", "r²SCAN can choose the wrong magnetic order, or give one to a crystal that really has none."], "caution": "Some of these results are doubtful; see the notes after them.", "structure": {"origin_choice": 2, "cell": {"a": 10.478}, "sites": [["Gd", "16c", 0, 0, 0], ["Sn", "16d", 0.5, 0.5, 0.5], ["O", "8a", 0.125, 0.125, 0.125], ["O", "48f", 0.4144, 0.125, 0.125]], "relaxed_in": "r²SCAN", "starting_structure": "a calculated one from the Materials Project"}, "ground_state": {"method": "r²SCAN", "program": "dft", "energy_above_hull_meV_per_atom": 0, "magnetic_order": "antiferromagnetic"}, "notes_on_the_results": {"notes": ["No barrier is given for interstitial O, since the learned potential PET-OMat lets the extra O bond to another, as a neutral atom would and an ion wouldn't, so it may have missed the ion's own hops. So DFT had no sound path to calculate. The search ran in the learned potential PET-OMat, in a supercell of 88 atoms that repeats every 10.5 Å, with the crystal's lattice held. The interstitial and its saddles were then relaxed again in a cell of 176 atoms (14.8 Å), whose energies are given. The potential has no notion of charge. The interstitial can rest in several forms. Form A is at (0.12, 0.62, 0.12), with 4 Sn at 2.14 Å and 6 O at 2.48 Å. Form B, which is 0.61 eV higher, is at (0.05, 0.05, 0.20), with 1 O at 1.48 Å. Form C, which is 0.83 eV higher, is at (0.08, 0.38, 0.38), with 1 O at 1.46 Å. Form D, which is 1.47 eV higher, is at (0.15, 0.30, 0.36), with 1 Sn at 2.04 Å and 1 O at 1.46 Å. Energies are counted from the interstitial's lowest form. The interstitial's lowest hops are one from form B to form B, in which 2 atoms move together, by 1.32 and 1.32 Å, with its saddle at 1.06 eV (0.46 in the smaller cell); one from form B to form C, in which 2 atoms move together, by 2.16 and 1.32 Å, at 1.07 eV in the smaller cell; one from form D to form D, in which 2 atoms move together, by 0.86 and 0.86 Å, at 1.53 eV (0.97 in the smaller cell); one from form B to form D, in which 2 atoms move together, by 2.65 and 0.86 Å, at 1.53 eV (0.97 in the smaller cell); one from form C to form D, in which 2 atoms move together, by 0.87 and 0.86 Å, at 1.54 eV (0.98 in the smaller cell). A saddle that is given only for the smaller cell couldn't be followed into the larger. Of 23 candidate hops, 8 were followed to a saddle. As the potential relaxes them, without DFT, the hops that it followed to a saddle cross the crystal in all three directions at 1.53 eV, which fails a check and may be far off. That figure doesn't count as a value. Every barrier, place, length and energy here, but the perfect crystal's, comes from structures that the learned potential relaxed and DFT didn't. The potential's own figures are also in doubt, since the interstitial's forms shift against each other by 0.59 eV between supercells of 88 and 176 atoms. Within one search, any second potential only recalculates the energies, with no atom moved, and its figures aren't given here.", "In hindsight, the atoms don't move in step in the hop whose moves are 2.16 and 1.32 Å, though they're said to move together. At the top of its path, at least one of them has under a third of the fastest one's pace, for the length of its move."]}, "run_times": {"this_calculation": ["The learned potential PET-OMat, relaxations and nudged elastic bands for an interstitial's hops (89 atoms, at least 8 paths, minima and saddles relaxed again with 177 atoms): 58 min on 16 vCPUs (Intel Xeon)."]}}